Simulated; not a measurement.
{"formula": "Ca2Cu4InSn3", "space_group": "P-4m2", "property": "orbital make-up of the electronic states", "method": {"name": "r²SCAN, with Löwdin's projections of the states", "program": "our DFT code", "known_error": "In our tests on 61 crystals, our DFT code and VASP agreed within 0.05 eV on a centre and 1 point on a share nine times in ten, but another choice of orbitals often changes a share by 10 to 60% of itself, and typically moves a centre by 0.1 eV, or by 0.3 for an early metal's d and 0.7 for a metal's p."}, "notes": ["Our DFT code projects the states on free atoms' orbitals, made orthogonal by Löwdin's method, and our own script averages over energy, so counts and shares are approximate.", "A shell's centre is the mean energy of the middle 80% of its filled states, over all its element's atoms, and its marks are the means around their 10% and 90% points. Its count includes its share of the bonds, so a formally empty shell has one too.", "Energies are from the Fermi level, and states are counted down to −12 eV, or −17 for In 5s, In 5p, Sn 5s and Sn 5p. A shell may have gaps between its marks, so its centre is a mean and needn't be a level. Weight in a distant band can pull a mark far out, and the centre too.", "Densities of states are of both spins, and are converged to about 5%, except beside narrow peaks and in dips. Those at the Fermi level are averaged over about 0.1 eV, so beside a steep edge they take in its tail.", "The rest of the states lies in shells that aren't named, such as most elements' outer s, or in no orbital, as between the atoms. Most metals' empty p shells aren't projected on, so their neighbours' counts and shares take in part of that weight.", "The empty d shell of Ca is projected on for the shares, and not for the counts.", "The d shell of Ca is wide enough to take in part of the neighbours' states, so its weight at the Fermi level can be too high.", "These states are calculated without spin–orbit coupling, which would split In 5p and Sn 5p."], "structure": {"cell": {"a": 4.388, "c": 10.818}, "sites": [["Ca", "2g", 0, 0.5, 0.2378], ["Cu", "1a", 0, 0, 0], ["Cu", "1b", 0.5, 0.5, 0], ["Cu", "2g", 0, 0.5, 0.6383], ["In", "1c", 0.5, 0.5, 0.5], ["Sn", "1d", 0, 0, 0.5], ["Sn", "2g", 0, 0.5, 0.8722]], "relaxed_in": "r²SCAN", "starting_structure": "a calculated one from the Alexandria database"}, "values": {"filled_shells": {"Cu 3d": {"electrons_per_atom": 9.8, "centre_eV": -3.27, "lower_mark_eV": -4.0, "upper_mark_eV": -2.5}, "In 5s": {"electrons_per_atom": 1.3, "centre_eV": -5.73, "lower_mark_eV": -9.3, "upper_mark_eV": -1.5}, "In 5p": {"electrons_per_atom": 2.5, "centre_eV": -3.13, "lower_mark_eV": -8.2, "upper_mark_eV": -0.5}, "Sn 5s": {"electrons_per_atom": 1.6, "centre_eV": -7.58, "lower_mark_eV": -9.4, "upper_mark_eV": -2.5}, "Sn 5p": {"electrons_per_atom": 3.5, "centre_eV": -2.71, "lower_mark_eV": -5.3, "upper_mark_eV": -0.5}}, "states_at_the_fermi_level_per_eV_per_atom": 0.37, "mean_states_per_eV_per_atom_in_ranges_from_the_fermi_level": {"−1.5 to 0 eV": 0.46, "−0.3 to 0 eV": 0.4, "0 to 0.3 eV": 0.36, "0 to 1.5 eV": 0.3}, "shares_at_the_fermi_level_percent": {"Sn 5p": 43, "Ca 3d": 18, "Cu 3d": 12, "In 5p": 10, "Sn 5s": 4, "In 5s": 2, "the rest": 11}, "states_at_the_fermi_level_per_eV_per_atom_of_its_element": {"Ca 3d": 0.34, "Cu 3d": 0.11, "In 5s": 0.083, "In 5p": 0.38, "Sn 5s": 0.044, "Sn 5p": 0.52}}, "ground_state": {"method": "r²SCAN", "program": "our DFT code", "energy_above_hull_meV_per_atom": 28, "magnetic_order": "none"}, "notes_on_the_results": {"notes": ["Within 1.5 eV of the Fermi level the density of states, per eV and atom and averaged over about 0.1 eV, is highest (0.51) at −1.05 eV. Within 1.5 eV of the Fermi level it is lowest (0.23) at +1.30 eV."]}, "run_times": {"this_property": ["Our DFT code, r²SCAN single point with density of states, 2 runs (10 atoms, 256 k-points, 1,350-point k-mesh for the density of states): 38 to 39 s each on 16 vCPUs (AMD EPYC).", "Of these, the runs added for the analysis of the shells (methods run: r²SCAN) used 10 vCPU-minutes.", "Of these, the runs added for the analysis of the Fermi level (methods run: r²SCAN) used 10 vCPU-minutes.", "A calculation may also rest on runs that weren't added for it."]}}